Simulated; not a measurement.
{"formula": "Sc3IrGe3", "space_group": "Cmcm", "property": "plasma frequency and Fermi velocity", "method": {"name": "r²SCAN", "program": "The DFT code and BoltzTraP2 26.3.1", "known_error": "In our tests on 28 metals, its plasma frequencies missed the measured ones by 13% in the median and were mostly too high, most of all in the magnets Fe and FeSn, at 1.7 and 2.6 times the measured."}, "notes": ["BoltzTraP2 interpolated the bands from 1047 irreducible k-points. The sums over the Fermi surface are at 300 K, without spin–orbit coupling. The plasma frequency is Drude's, unscreened. All electrons are taken to have one mean free path λ, which isn't calculated. Correlations that make electrons heavier are left out."], "caution": "The crystal's structure or ground state is in some doubt; see the notes after the results.", "structure": {"cell": {"a": 3.973, "b": 9.897, "c": 12.838}, "sites": [["Sc", "4c", 0, 0.0127, 0.25], ["Sc", "8f", 0, 0.2959, 0.0988], ["Ir", "4a", 0, 0, 0], ["Ge", "4c", 0, 0.7404, 0.25], ["Ge", "8f", 0, 0.4208, 0.5995]], "relaxed_in": "r²SCAN", "starting_structure": "a calculated one from the Alexandria database"}, "values": {"plasma_frequency_eV": 2.57, "rms_fermi_velocity_1e5_m_per_s": 2.59, "resistivity_times_mean_free_path_1e-16_ohm_m2": 20.6, "lowest_plasma_frequency_eV": 2.36, "highest_plasma_frequency_eV": 2.71, "resistivity_times_mean_free_path_along_best_axis_1e-16_ohm_m2": 18.1, "resistivity_times_mean_free_path_along_worst_axis_1e-16_ohm_m2": 26.0}, "ground_state": {"method": "r²SCAN", "program": "dft", "energy_above_hull_meV_per_atom": 79, "magnetic_order": "none"}, "notes_on_the_results": {"notes": ["The plasma frequency is 2.71 eV along c, 2.63 along a and 2.36 along b, with a root mean square of 2.57. On their own k-mesh, these sums have 0.68 states per eV and atom at the Fermi level.", "The resistivity times λ is 18.1 × 10⁻¹⁶ Ω m² along a, 19.2 along c and 26.0 along b, with a harmonic mean of 20.6.", "The remaining notes are on the crystal's structure and ground state.", "Another structure of this formula, one built by analogy with a form of Sc₃IrSi₃, in space group Pnma, lies 59 meV per atom below the crystal."]}, "run_times": {"this_property": ["r²SCAN single point with band energies, 7 runs (14 atoms, 160 k-points): from 6 s (bands at 60 k-points) to 53 s (bands at 320 k-points) on 16 vCPUs, summing to 3.7 min.", "BoltzTraP2, band interpolation and Boltzmann transport, 4 runs (14 atoms, 8 bands): from 2 s (60 irreducible k-points) to 7 s (1,047 irreducible k-points) on 4 vCPUs (AMD EPYC), summing to 14 s.", "Together these used 60 vCPU-minutes."]}}